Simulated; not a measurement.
{"formula": "CsRbSnSe3", "space_group": "C2/m", "property": "Bader charges", "method": {"name": "r²SCAN+rVV10, with Bader's analysis of the density", "program": "our DFT code", "known_error": "In our tests on over 100 crystals, our DFT code's and VASP's mean charges of an element differed by 0.01 e in the median, and by about 0.3 e at most, in perchlorates, where our DFT code's match a calculation with all the electrons."}, "notes": ["Sites are numbered by element in the order of the structure's list, and are given only where an element's atoms differ by 0.05 e or more.", "A Bader charge is not an oxidation state: in a salt it's usually smaller, and in an alloy it also counts how the atoms share the space.", "Our own script averages the atoms' charges, and gives any maximum of the density on a bond between two like atoms of a non-metal or metalloid to those atoms.", "The values leave out spin–orbit coupling.", "The remaining notes are on the crystal's structure and ground state.", "The gap in r²SCAN+rVV10 is typically 20 to 30% too narrow, by our tests."], "structure": {"cell": {"a": 14.481, "b": 7.34, "c": 10.437, "beta": 125.83}, "sites": [["Cs", "4i", 0.1926, 0, 0.822], ["Rb", "4i", 0.4141, 0, 0.6332], ["Sn", "4i", 0.1264, 0, 0.1947], ["Se", "4g", 0, 0.262, 0], ["Se", "4i", 0.119, 0, 0.425], ["Se", "4i", 0.3144, 0, 0.2416]], "relaxed_in": "r²SCAN+rVV10", "starting_structure": "a calculated one, made by putting other elements into a structure from the Materials Project or the Crystallography Open Database and relaxing it with the learned potential PET-OMat"}, "values": {"mean_charges_e": {"Cs": 0.81, "Rb": 0.82, "Sn": 1.26, "Se": -0.96}, "charges_of_unlike_sites_e": {"Se1": -0.89, "Se2": -0.98, "Se3": -1.01}, "mean_basin_volumes_Å3": {"Cs": 41.0, "Rb": 29.8, "Sn": 21.5, "Se": 44.1}}, "ground_state": {"method": "r²SCAN+rVV10", "program": "our DFT code", "energy_above_hull_meV_per_atom": 0, "magnetic_order": "none"}, "run_times": {"this_property": ["Our DFT code, r²SCAN+rVV10 single point with Bader charges (12 atoms, 96 k-points): 27 s on 16 vCPUs (Intel Xeon)."]}}